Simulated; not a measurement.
{"formula": "Sr2ClF3", "space_group": "P-3m1", "property": "refractive index and optical absorption", "method": {"name": "r²SCAN by independent particles, moved to HSE06's gap, without excitons, local fields, phonons or spin–orbit coupling", "program": "dft", "known_error": "In our tests on 54 crystals with direct gaps over 1.2 eV, it missed the refractive index measured below the gap by 3% on average, while Abbe numbers were about a quarter too high, and absorption near the edge was often only half the measured."}, "notes": ["The onsets rest on HSE06's gap, which is too narrow in such halides, and leave out excitons, which lower a real edge and so take back part of that error. In our tests on five, that gap lay from 1.5 eV under the measured edge of absorption to 0.3 above it.", "The remaining notes are on the crystal's structure and ground state.", "The gap of a halide in r²SCAN is typically 25 to 35% too narrow, by our tests."], "structure": {"cell": {"a": 4.173, "c": 6.952}, "sites": [["Sr", "2d", "1/3", "2/3", 0.3025], ["Cl", "1a", 0, 0, 0], ["F", "1b", 0, 0, 0.5], ["F", "2d", "1/3", "2/3", 0.6679]], "relaxed_in": "r²SCAN", "starting_structure": "a calculated one from the Open Quantum Materials Database"}, "values": {"refractive_index_at_long_wavelengths": 1.6, "electronic_permittivity": 2.56, "refractive_index_at_589_nm": 1.61, "refractive_index_at_589_nm_by_polarisation": {"across c": 1.62, "along c": 1.6}, "birefringence_at_long_wavelengths": 0.013, "birefringence_at_589_nm": 0.014, "abbe_number": 69, "onset_of_direct_absorption_at_1_per_μm_eV": 7.63, "onset_above_band_gap_eV": 0.07, "onset_of_direct_absorption_at_10_per_μm_eV": 8.26, "direct_absorption_at_589_nm_per_μm": 0, "efficiency_of_an_ideal_solar_cell_0.5_μm_thick_by_direct_absorption_percent": 0.0}, "ground_state": {"method": "r²SCAN", "program": "dft", "energy_above_hull_meV_per_atom": 63, "magnetic_order": "none"}, "notes_on_the_results": {"notes": ["Every transition is moved up by 0.82 eV, which makes the least direct gap 7.57 eV, as in HSE06. That is also its band gap.", "The transition across r²SCAN's least direct gap, at Γ, is weak: its Kane energy 2|p|²/m is 0.75 eV, as a mean over polarisations (0.00 across c and 2.2 along c). The first transition at that point whose mean Kane energy is 1 eV or more lies 0.06 eV higher.", "The polarisations' onsets lie close together: their spread, from where one reaches 1 per μm to where all do, is 0.02 eV.", "Up to 15 eV, the mean ε₂, smoothed by 0.1 eV, has peaks of 5.1 at 10.6 eV and 2.1 at 14.1 eV."]}, "run_times": {"this_property": ["HSE06 single point with band energies (6 atoms, 75 k-points, bands at 5 k-points): 11 s on 16 vCPUs (Intel Xeon).", "r²SCAN single point with independent-particle optics (6 atoms, 196 k-points, 59 bands, k·p interpolation between the k-points): 36 s on 4 vCPUs (Intel Xeon).", "r²SCAN single point with independent-particle optics (6 atoms, 196 k-points, 1 k-point for the optics, 26 empty bands): 10 s on 4 vCPUs (Intel Xeon).", "Together these used 6.0 vCPU-minutes."]}}